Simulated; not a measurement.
{"formula": "Ba3P3N7", "space_group": "P2/c", "property": "electric field gradients and quadrupole couplings", "method": {"name": "r²SCAN", "program": "dft", "known_error": "In our tests on 74 crystals, 83 quadrupole couplings of various elements lay typically 10% from the measured ones, and within 25% four times in five, though small ones can be far off."}, "notes": ["The gradients are for atoms at rest. Vzz is the tensor's principal value of largest size. A coupling is the size of eQVzz/h, for the isotope's tabulated quadrupole moment Q (Stone, IAEA, INDC(NDS)-0833, 2021). A site's number counts its element's sites in the structure's order.", "The remaining notes are on the crystal's structure and ground state.", "The gap in r²SCAN is typically 20 to 30% too narrow, by our tests."], "caution": "Some of these results are doubtful; see the notes after them.", "structure": {"cell": {"a": 7.162, "b": 7.83, "c": 7.214, "beta": 104.29}, "sites": [["Ba", "2e", 0, 0.0386, 0.25], ["Ba", "4g", 0.2387, 0.394, 0.9589], ["P", "2f", 0.5, 0.1202, 0.25], ["P", "4g", 0.3332, 0.2017, 0.577], ["N", "2f", 0.5, 0.7082, 0.25], ["N", "4g", 0.1244, 0.2772, 0.5696], ["N", "4g", 0.3342, 0.0075, 0.1059], ["N", "4g", 0.3899, 0.2509, 0.3693]], "relaxed_in": "r²SCAN", "starting_structure": "a guess, made by putting other elements into another crystal's structure, and relaxing or resizing it with learned potentials"}, "values": {"sites": {"Ba1": {"Vzz_1e21_V_per_m2": -6.74, "asymmetry": 0.99, "isotope": "137Ba", "quadrupole_coupling_size_MHz": 38.5, "highest_NQR_line_MHz": 22.1}, "Ba2": {"Vzz_1e21_V_per_m2": -11.2, "asymmetry": 0.99, "isotope": "137Ba", "quadrupole_coupling_size_MHz": 63.9, "highest_NQR_line_MHz": 36.8}, "P1": {"Vzz_1e21_V_per_m2": 0.74, "asymmetry": 0.63}, "P2": {"Vzz_1e21_V_per_m2": -4.74, "asymmetry": 0.19}, "N1": {"Vzz_1e21_V_per_m2": 5.03, "asymmetry": 0.68, "Vzz_axis": "at 25° to its shortest bond (to P)", "isotope": "14N", "quadrupole_coupling_size_MHz": 2.48, "highest_NQR_line_MHz": 2.28}, "N2": {"Vzz_1e21_V_per_m2": 2.33, "asymmetry": 0.32, "Vzz_axis": "towards a neighbouring P", "isotope": "14N", "quadrupole_coupling_size_MHz": 1.15, "highest_NQR_line_MHz": 0.956}, "N3": {"Vzz_1e21_V_per_m2": 5.06, "asymmetry": 0.86, "Vzz_axis": "at 25° to its shortest bond (to P)", "isotope": "14N", "quadrupole_coupling_size_MHz": 2.5, "highest_NQR_line_MHz": 2.41}, "N4": {"Vzz_1e21_V_per_m2": 5.09, "asymmetry": 0.49, "Vzz_axis": "at 27° to its shortest bond (to P)", "isotope": "14N", "quadrupole_coupling_size_MHz": 2.52, "highest_NQR_line_MHz": 2.19}}}, "ground_state": {"method": "r²SCAN", "program": "dft", "energy_above_hull_meV_per_atom": 0, "magnetic_order": "none"}, "notes_on_the_results": {"notes": ["By Löwdin's projections, N1's p orbital along the axis of Vzz holds 1.31 electrons, and the two across it 1.58 each on average; N3's p orbital along the axis of Vzz holds 1.31 electrons, and the two across it 1.59 each on average; N4's p orbital along the axis of Vzz holds 1.29 electrons, and the two across it 1.58 each on average. These counts move charge from anions to cations, so they compare only between sites with like neighbours, and to about 0.03 electron. In our tests such counts followed large changes of a gradient, but not always those of about 10%.", "Where the asymmetry is near 1, Vzz's sign and axis say little."]}, "run_times": {"this_property": ["r²SCAN single point with electric field gradients (26 atoms, 120 k-points): 11 s on 16 vCPUs (AMD EPYC).", "r²SCAN single point (26 atoms, 120 k-points): 15 s on 16 vCPUs (AMD EPYC).", "Together these used 6.9 vCPU-minutes."]}}